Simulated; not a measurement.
{"material": "amorphous Nb₀.₆Sc₀.₄O₁.₈N₀.₂ on InAs", "family": "amorphous insulators on silicon, germanium and other cubic channels", "design": {"channel": "InAs", "host": "Nb", "guest": "Sc", "share": 0.4, "nitrogen": 0.1}, "what": "one periodic stack of amorphous Nb₀.₆Sc₀.₄O₁.₈N₀.₂ and InAs(001), with two interfaces", "formula": "In48Nb30Sc20As40N12O99", "method": "A stack is periodic, with two abrupt interfaces on InAs(001), and has no native oxide, interlayer, hydrogen or fixed charge. Both of the channel's faces end in In. The insulator has just enough extra anions to take the electrons of the faces' cut bonds. The insulator was melted and quenched between the faces by the learned potential PET-MAD, with every mass set to 25 u, under restraints that keep the channel whole, its back bonds free of anions, the anions apart and the film unpolarised. Then r²SCAN relaxed it for up to about eight steps at one k-point, with the channel's inner planes held, and lined up the two sides by the potentials at their atoms. The insulator's edges are medians over 6 cells of the glass alone, which PET-MAD quenched and r²SCAN relaxed. They are from PBE0 with 1/ε∞ of exact exchange, in one snapshot of PET-MAD's zero-point and 300 K vibrations. The channel's edges are HSE06's at r²SCAN's lattice, with the valence edge raised as spin–orbit coupling raises r²SCAN's. The code is our DFT code, but for the channel's lattice and spin–orbit shift and the glass's ε∞, which are VASP's.", "check_against_measurements": {"summary": "This method failed its check, against internal photoemission from one group on 12 channels and photoemission from seven groups on silicon. Between channels, a change in the insulator's conduction edge over the channel's valence edge was 0.68 eV off (root mean square), where 0.5 was allowed and predicting no change gives 0.70. A change of insulator was 0.69 eV off for electrons, against 0.64, and 0.87 for holes, against 0.92. Without silica, both were about twice as far off as predicting no change. Against internal photoemission, the conduction edges of insulators other than silica lay 0.5 eV too low on silicon, on average, and 0.5 eV too high on germanium. Barriers for holes were 0.7 eV too high on average, and Al₂O₃'s and HfO₂'s on silicon 0.9 to 2.3 eV too high. Nine of the alloy channels weren't compared, SiGe among them. The channel's gap, which the barrier for electrons subtracts, is unchecked, as are the density, the permittivity and the bonds.", "properties": {}}, "caveats": ["The potential feels no long-range field, and it sets where the ions near the interface end up, and so the interface's dipole. Melting eight pairs again in r²SCAN moved their mean barriers by up to 0.7 eV, and the standard errors leave that out.", "A stack has a gap if r²SCAN gives it over 0.3 eV at its one k-point. The others are averaged in, and the mean is unsound if they are the majority.", "By our own rule, a cell is partly crystallised if its cations' strongest Bragg peak is over half a perfect crystal's. Glassy ones have 0.15 to 0.4 of it, and some lie between.", "The hybrid's gaps of these glasses can miss those of real films by about 2 eV either way. Silica's is 9.9 eV against a measured 8.9 (Afanas'ev and Stesmans, 2000)."], "this_stack": {"electron_barrier_ev": 2.141, "hole_barrier_ev": 2.391, "r2scan_gap_at_one_k_point_ev": 1.2}, "mean_of_all_stacks": {"electron_barrier_ev": 2.136, "hole_barrier_ev": 2.397, "percent_with_a_gap": 100.0}, "partly_crystallised": false, "strongest_bragg_peak_of_the_cations": 0.256, "mean_atom_of_the_channel_faces": {"bonds_to_insulator_anions": 2.188, "bonds_to_insulator_cations": 0.125, "bonds_along_the_face": 0.0, "share_with_under_four_bonds": 0.0}, "largest_force_left_ev_angstrom": 0.258, "quench_ps": 13.8, "structure_from_learned_potential": {"lattice_angstrom": [[12.219, 0.0, 0.0], [0.0, 12.219, 0.0], [0.0, 0.0, 36.222]], "sites_fractional": [["In", 0.0067, 0.0256, 0.4068], ["In", 0.2312, 0.2378, 0.422], ["In", 0.991, 0.5171, 0.4154], ["In", 0.1764, 0.7423, 0.4364], ["In", 0.532, 0.0265, 0.4229], ["In", 0.7913, 0.2849, 0.4237], ["In", 0.5327, 0.5292, 0.4193], ["In", 0.7413, 0.7708, 0.4328], ["As", 0.1261, 0.3824, 0.3803], ["As", 0.3777, 0.1279, 0.3824], ["As", 0.1263, 0.8705, 0.3786], ["As", 0.3661, 0.6383, 0.3881], ["As", 0.63, 0.3719, 0.3828], ["As", 0.8732, 0.1519, 0.3717], ["As", 0.6285, 0.8789, 0.3815], ["As", 0.864, 0.6476, 0.3784], ["In", 0.0124, 0.2648, 0.3338], ["In", 0.2579, 0.001, 0.3379], ["In", 0.9988, 0.75, 0.3355], ["In", 0.2604, 0.5086, 0.3398], ["In", 0.5002, 0.2518, 0.3379], ["In", 0.7514, 0.0021, 0.3372], ["In", 0.4944, 0.7487, 0.3401], ["In", 0.7538, 0.5041, 0.3381], ["As", 0.125, 0.125, 0.2952], ["As", 0.375, 0.375, 0.2952], ["As", 0.125, 0.625, 0.2952], ["As", 0.375, 0.875, 0.2952], ["As", 0.625, 0.125, 0.2952], ["As", 0.875, 0.375, 0.2952], ["As", 0.625, 0.625, 0.2952], ["As", 0.875, 0.875, 0.2952], ["In", 0.0, 0.0, 0.253], ["In", 0.25, 0.25, 0.253], ["In", 0.0, 0.5, 0.253], ["In", 0.25, 0.75, 0.253], ["In", 0.5, 0.0, 0.253], ["In", 0.75, 0.25, 0.253], ["In", 0.5, 0.5, 0.253], ["In", 0.75, 0.75, 0.253], ["As", 0.125, 0.375, 0.2108], ["As", 0.375, 0.125, 0.2108], ["As", 0.125, 0.875, 0.2108], ["As", 0.375, 0.625, 0.2108], ["As", 0.625, 0.375, 0.2108], ["As", 0.875, 0.125, 0.2108], ["As", 0.625, 0.875, 0.2108], ["As", 0.875, 0.625, 0.2108], ["In", 0.0, 0.25, 0.1687], ["In", 0.25, 0.0, 0.1687], ["In", 0.0, 0.75, 0.1687], ["In", 0.25, 0.5, 0.1687], ["In", 0.5, 0.25, 0.1687], ["In", 0.75, 0.0, 0.1687], ["In", 0.5, 0.75, 0.1687], ["In", 0.75, 0.5, 0.1687], ["As", 0.125, 0.125, 0.1265], ["As", 0.375, 0.375, 0.1265], ["As", 0.125, 0.625, 0.1265], ["As", 0.375, 0.875, 0.1265], ["As", 0.625, 0.125, 0.1265], ["As", 0.875, 0.375, 0.1265], ["As", 0.625, 0.625, 0.1265], ["As", 0.875, 0.875, 0.1265], ["In", 0.9991, 0.9971, 0.0841], ["In", 0.2438, 0.256, 0.0869], ["In", 0.9913, 0.5097, 0.0842], ["In", 0.256, 0.7446, 0.0839], ["In", 0.5043, 0.9973, 0.0846], ["In", 0.7507, 0.2471, 0.0812], ["In", 0.5043, 0.4955, 0.0847], ["In", 0.744, 0.7585, 0.0842], ["As", 0.1262, 0.387, 0.0446], ["As", 0.3678, 0.1258, 0.0483], ["As", 0.128, 0.8715, 0.0417], ["As", 0.3947, 0.6312, 0.0425], ["As", 0.6215, 0.3746, 0.0372], ["As", 0.8731, 0.1124, 0.0385], ["As", 0.6434, 0.8996, 0.0401], ["As", 0.8608, 0.6296, 0.0407], ["In", 0.0247, 0.2341, 0.0086], ["In", 0.2338, 0.0225, 0.0045], ["In", 0.9815, 0.7668, 0.0022], ["In", 0.2835, 0.4846, 0.0072], ["In", 0.471, 0.2544, 0.0026], ["In", 0.7831, 0.9912, 0.98], ["In", 0.5354, 0.7603, 0.0014], ["In", 0.7106, 0.5318, 0.9955], ["Sc", 0.2268, 0.559, 0.7528], ["O", 0.5405, 0.319, 0.7908], ["N", 0.3183, 0.323, 0.4627], ["Nb", 0.1419, 0.5801, 0.67], ["Sc", 0.0168, 0.1886, 0.4866], ["Sc", 0.7096, 0.0655, 0.8808], ["O", 0.5309, 0.9278, 0.5298], ["Nb", 0.2554, 0.6392, 0.8485], ["O", 0.3969, 0.7256, 0.5188], ["O", 0.4964, 0.6708, 0.6316], ["O", 0.1118, 0.675, 0.5273], ["Sc", 0.1392, 0.3325, 0.7265], ["O", 0.0611, 0.3526, 0.492], ["Nb", 0.0827, 0.4945, 0.5089], ["O", 0.6555, 0.0916, 0.4598], ["O", 0.5694, 0.4324, 0.5828], ["O", 0.8043, 0.4893, 0.9525], ["O", 0.0303, 0.2639, 0.7591], ["Nb", 0.5243, 0.5502, 0.8735], ["O", 0.05, 0.8258, 0.4734], ["O", 0.909, 0.063, 0.5806], ["N", 0.5024, 0.7947, 0.4613], ["O", 0.4555, 0.9223, 0.6092], ["Nb", 0.0615, 0.3878, 0.8767], ["Nb", 0.3718, 0.4019, 0.4988], ["O", 0.1695, 0.3128, 0.9095], ["O", 0.4217, 0.9229, 0.9062], ["Nb", 0.483, 0.8126, 0.6467], ["N", 0.9234, 0.3245, 0.8841], ["O", 0.4407, 0.0262, 0.4741], ["O", 0.9558, 0.1147, 0.8079], ["Sc", 0.3822, 0.2928, 0.7747], ["O", 0.3472, 0.033, 0.8188], ["Nb", 0.0208, 0.0619, 0.8565], ["O", 0.3878, 0.8091, 0.9751], ["O", 0.4549, 0.1818, 0.6457], ["N", 0.2602, 0.8832, 0.7552], ["O", 0.1427, 0.6814, 0.7222], ["Sc", 0.2736, 0.6547, 0.5445], ["O", 0.6196, 0.8555, 0.6623], ["O", 0.7586, 0.2821, 0.5599], ["O", 0.3053, 0.3259, 0.546], ["Nb", 0.7991, 0.5367, 0.4798], ["Nb", 0.4001, 0.2832, 0.677], ["N", 0.8516, 0.4389, 0.4453], ["O", 0.8717, 0.102, 0.8706], ["O", 0.3516, 0.2019, 0.9169], ["O", 0.2347, 0.5158, 0.8831], ["O", 0.1888, 0.4622, 0.641], ["Nb", 0.1259, 0.2249, 0.6486], ["Nb", 0.5409, 0.6677, 0.4892], ["O", 0.8599, 0.9639, 0.4314], ["O", 0.4511, 0.2617, 0.7229], ["O", 0.9253, 0.893, 0.9663], ["Sc", 0.8927, 0.5785, 0.9242], ["Nb", 0.3188, 0.8401, 0.9322], ["N", 0.8381, 0.7364, 0.9108], ["O", 0.6273, 0.6576, 0.9706], ["Sc", 0.985, 0.8284, 0.9186], ["O", 0.0462, 0.6558, 0.6419], ["O", 0.2519, 0.5132, 0.5096], ["O", 0.23, 0.5306, 0.9541], ["O", 0.6293, 0.4592, 0.8506], ["O", 0.4571, 0.4647, 0.9073], ["O", 0.881, 0.8013, 0.5363], ["Sc", 0.1281, 0.952, 0.5025], ["Sc", 0.752, 0.1248, 0.573], ["O", 0.8561, 0.1886, 0.4667], ["Nb", 0.696, 0.7896, 0.9118], ["O", 0.0178, 0.67, 0.9517], ["O", 0.1276, 0.8639, 0.6803], ["O", 0.2768, 0.3984, 0.7535], ["O", 0.2442, 0.2458, 0.6843], ["O", 0.2847, 0.7934, 0.8345], ["O", 0.2711, 0.7705, 0.5876], ["O", 0.0994, 0.2253, 0.8403], ["O", 0.8619, 0.6898, 0.4659], ["O", 0.0915, 0.5991, 0.4558], ["O", 0.2068, 0.9536, 0.6147], ["Sc", 0.19, 0.1482, 0.9255], ["Nb", 0.4409, 0.0789, 0.9251], ["O", 0.342, 0.2732, 0.8311], ["Nb", 0.6307, 0.3532, 0.5447], ["O", 0.6319, 0.7054, 0.5277], ["Sc", 0.5669, 0.0776, 0.5096], ["O", 0.0054, 0.9214, 0.8734], ["O", 0.9545, 0.0313, 0.4974], ["O", 0.7005, 0.4568, 0.5135], ["O", 0.7732, 0.11, 0.9338], ["Nb", 0.732, 0.9429, 0.6362], ["O", 0.3355, 0.5395, 0.5816], ["O", 0.2511, 0.6865, 0.661], ["O", 0.7305, 0.0344, 0.5265], ["N", 0.1643, 0.2561, 0.5987], ["O", 0.1468, 0.151, 0.9808], ["O", 0.1183, 0.4861, 0.7146], ["O", 0.0598, 0.0873, 0.6505], ["O", 0.0385, 0.3085, 0.6755], ["Nb", 0.6609, 0.3264, 0.8214], ["Sc", 0.1479, 0.7918, 0.6279], ["O", 0.4136, 0.5956, 0.8421], ["O", 0.28, 0.9272, 0.5306], ["O", 0.8564, 0.9517, 0.6703], ["O", 0.0283, 0.12, 0.9119], ["O", 0.1015, 0.1317, 0.4435], ["O", 0.513, 0.3202, 0.5116], ["O", 0.9977, 0.8741, 0.6212], ["O", 0.4621, 0.5258, 0.478], ["Nb", 0.245, 0.1621, 0.8295], ["O", 0.6746, 0.2033, 0.8483], ["Nb", 0.2424, 0.1882, 0.5575], ["O", 0.7004, 0.9015, 0.8774], ["O", 0.1921, 0.0736, 0.8735], ["O", 0.3449, 0.6663, 0.7379], ["Nb", 0.1562, 0.634, 0.9228], ["O", 0.2807, 0.0042, 0.9483], ["O", 0.5018, 0.1134, 0.9701], ["O", 0.1489, 0.1241, 0.5215], ["N", 0.6706, 0.075, 0.6225], ["O", 0.5803, 0.1685, 0.5584], ["O", 0.737, 0.8801, 0.4803], ["N", 0.9348, 0.5583, 0.5104], ["O", 0.0915, 0.471, 0.5596], ["O", 0.7963, 0.3386, 0.7994], ["O", 0.0382, 0.516, 0.9072], ["O", 0.2652, 0.8621, 0.4661], ["Nb", 0.0109, 0.9638, 0.6767], ["Sc", 0.5083, 0.0969, 0.6019], ["Sc", 0.9543, 0.2911, 0.8079], ["Nb", 0.8103, 0.0272, 0.4746], ["O", 0.1241, 0.9998, 0.8111], ["Sc", 0.4629, 0.5196, 0.6134], ["O", 0.594, 0.6747, 0.8922], ["O", 0.1227, 0.6909, 0.8744], ["O", 0.1585, 0.8045, 0.9372], ["Sc", 0.3107, 0.3954, 0.9228], ["Nb", 0.9354, 0.9159, 0.5762], ["O", 0.0666, 0.9001, 0.5489], ["O", 0.0398, 0.4236, 0.8279], ["Nb", 0.3112, 0.9274, 0.5814], ["Sc", 0.0662, 0.1031, 0.7682], ["O", 0.6758, 0.8814, 0.9532], ["O", 0.0169, 0.0198, 0.7233], ["Sc", 0.6941, 0.8585, 0.534], ["O", 0.201, 0.5905, 0.8055], ["O", 0.5549, 0.0966, 0.8948], ["N", 0.3492, 0.0944, 0.5754], ["Sc", 0.2154, 0.4246, 0.5877], ["N", 0.7676, 0.8859, 0.5901], ["O", 0.3873, 0.8406, 0.684], ["O", 0.9339, 0.2658, 0.9621], ["O", 0.2309, 0.1766, 0.7762], ["Nb", 0.2645, 0.777, 0.7166], ["Nb", 0.8991, 0.2036, 0.9178], ["O", 0.3629, 0.3623, 0.9761], ["Nb", 0.2576, 0.9165, 0.8051], ["O", 0.3122, 0.7003, 0.9079], ["Nb", 0.4055, 0.8766, 0.4904], ["Nb", 0.9757, 0.7219, 0.5045], ["N", 0.6579, 0.6169, 0.4538], ["O", 0.4294, 0.4183, 0.6559]]}, "structure_after_r2scan": {"lattice_angstrom": [[12.219, 0.0, 0.0], [0.0, 12.219, 0.0], [0.0, 0.0, 36.222]], "sites_fractional": [["In", 0.0028, 0.0127, 0.4068], ["In", 0.2284, 0.2287, 0.421], ["In", 0.9895, 0.5043, 0.4156], ["In", 0.1808, 0.7211, 0.4363], ["In", 0.5305, 0.0163, 0.4238], ["In", 0.7924, 0.2717, 0.4255], ["In", 0.5368, 0.5187, 0.4193], ["In", 0.7462, 0.7562, 0.4335], ["As", 0.1257, 0.3747, 0.3796], ["As", 0.3779, 0.1199, 0.3823], ["As", 0.1288, 0.8615, 0.3799], ["As", 0.368, 0.6293, 0.3885], ["As", 0.6327, 0.3624, 0.3828], ["As", 0.8717, 0.143, 0.3722], ["As", 0.6284, 0.8694, 0.3826], ["As", 0.8666, 0.6408, 0.3787], ["In", 0.0076, 0.2591, 0.3344], ["In", 0.2538, 0.9962, 0.3386], ["In", 0.9981, 0.7491, 0.3362], ["In", 0.258, 0.5053, 0.3401], ["In", 0.4972, 0.2482, 0.3385], ["In", 0.7465, 0.9966, 0.3381], ["In", 0.4924, 0.7474, 0.3409], ["In", 0.7517, 0.5005, 0.3389], ["As", 0.125, 0.125, 0.2952], ["As", 0.375, 0.375, 0.2952], ["As", 0.125, 0.625, 0.2952], ["As", 0.375, 0.875, 0.2952], ["As", 0.625, 0.125, 0.2952], ["As", 0.875, 0.375, 0.2952], ["As", 0.625, 0.625, 0.2952], ["As", 0.875, 0.875, 0.2952], ["In", 0.0, 0.0, 0.253], ["In", 0.25, 0.25, 0.253], ["In", 0.0, 0.5, 0.253], ["In", 0.25, 0.75, 0.253], ["In", 0.5, 0.0, 0.253], ["In", 0.75, 0.25, 0.253], ["In", 0.5, 0.5, 0.253], ["In", 0.75, 0.75, 0.253], ["As", 0.125, 0.375, 0.2108], ["As", 0.375, 0.125, 0.2108], ["As", 0.125, 0.875, 0.2108], ["As", 0.375, 0.625, 0.2108], ["As", 0.625, 0.375, 0.2108], ["As", 0.875, 0.125, 0.2108], ["As", 0.625, 0.875, 0.2108], ["As", 0.875, 0.625, 0.2108], ["In", 0.0, 0.25, 0.1687], ["In", 0.25, 0.0, 0.1687], ["In", 0.0, 0.75, 0.1687], ["In", 0.25, 0.5, 0.1687], ["In", 0.5, 0.25, 0.1687], ["In", 0.75, 0.0, 0.1687], ["In", 0.5, 0.75, 0.1687], ["In", 0.75, 0.5, 0.1687], ["As", 0.125, 0.125, 0.1265], ["As", 0.375, 0.375, 0.1265], ["As", 0.125, 0.625, 0.1265], ["As", 0.375, 0.875, 0.1265], ["As", 0.625, 0.125, 0.1265], ["As", 0.875, 0.375, 0.1265], ["As", 0.625, 0.625, 0.1265], ["As", 0.875, 0.875, 0.1265], ["In", 0.999, 0.9973, 0.0835], ["In", 0.2451, 0.2546, 0.086], ["In", 0.9923, 0.508, 0.0839], ["In", 0.2562, 0.7446, 0.0839], ["In", 0.5043, 0.9968, 0.0845], ["In", 0.7503, 0.2479, 0.0813], ["In", 0.5042, 0.4952, 0.0842], ["In", 0.7451, 0.7572, 0.0838], ["As", 0.1247, 0.3837, 0.0432], ["As", 0.3681, 0.123, 0.0465], ["As", 0.1286, 0.8703, 0.041], ["As", 0.3935, 0.6308, 0.042], ["As", 0.6214, 0.3732, 0.0365], ["As", 0.8715, 0.113, 0.0376], ["As", 0.6442, 0.8994, 0.0403], ["As", 0.8609, 0.6264, 0.04], ["In", 0.0255, 0.2301, 0.0061], ["In", 0.2341, 0.0194, 0.0028], ["In", 0.9805, 0.7657, 0.0022], ["In", 0.2802, 0.4854, 0.0066], ["In", 0.4716, 0.2517, 0.0012], ["In", 0.7821, 0.9919, 0.9803], ["In", 0.5356, 0.7593, 0.0013], ["In", 0.7098, 0.5307, 0.9945], ["Sc", 0.2284, 0.5322, 0.7526], ["O", 0.5648, 0.3247, 0.7929], ["N", 0.3233, 0.3055, 0.4611], ["Nb", 0.1427, 0.5358, 0.6695], ["Sc", 0.0198, 0.1696, 0.4863], ["Sc", 0.7004, 0.0618, 0.8829], ["O", 0.5296, 0.9079, 0.5302], ["Nb", 0.259, 0.6232, 0.8479], ["O", 0.4001, 0.7017, 0.5191], ["O", 0.5032, 0.6466, 0.6303], ["O", 0.1207, 0.6529, 0.5244], ["Sc", 0.1705, 0.2914, 0.7393], ["O", 0.0637, 0.3344, 0.4911], ["Nb", 0.0869, 0.4785, 0.5068], ["O", 0.6547, 0.0786, 0.4603], ["O", 0.5704, 0.4066, 0.5826], ["O", 0.7985, 0.4845, 0.9505], ["O", 0.0263, 0.2409, 0.7585], ["Nb", 0.527, 0.5475, 0.8767], ["O", 0.0514, 0.8006, 0.4709], ["O", 0.913, 0.0341, 0.5774], ["N", 0.5009, 0.7756, 0.4615], ["O", 0.4544, 0.8945, 0.6104], ["Nb", 0.0662, 0.3848, 0.8769], ["Nb", 0.3773, 0.3803, 0.4977], ["O", 0.1695, 0.3046, 0.9073], ["O", 0.4282, 0.9139, 0.9073], ["Nb", 0.4883, 0.7863, 0.6469], ["N", 0.9307, 0.308, 0.8788], ["O", 0.4408, 0.0061, 0.4744], ["O", 0.9422, 0.0914, 0.8056], ["Sc", 0.4153, 0.2861, 0.7772], ["O", 0.3447, 0.0056, 0.8085], ["Nb", 0.0082, 0.0442, 0.853], ["O", 0.3863, 0.8049, 0.9749], ["O", 0.4408, 0.1531, 0.6466], ["N", 0.2463, 0.8451, 0.7532], ["O", 0.1387, 0.6412, 0.7181], ["Sc", 0.2768, 0.6289, 0.5452], ["O", 0.6234, 0.8338, 0.6637], ["O", 0.761, 0.2564, 0.5572], ["O", 0.3112, 0.2951, 0.5436], ["Nb", 0.8016, 0.5226, 0.4812], ["Nb", 0.3899, 0.2572, 0.6778], ["N", 0.8523, 0.4271, 0.4454], ["O", 0.8651, 0.0819, 0.8699], ["O", 0.3519, 0.2039, 0.9206], ["O", 0.2335, 0.5012, 0.8821], ["O", 0.1779, 0.4061, 0.6393], ["Nb", 0.1159, 0.2361, 0.6458], ["Nb", 0.5411, 0.6497, 0.4898], ["O", 0.8563, 0.9474, 0.4306], ["O", 0.4469, 0.2404, 0.7238], ["O", 0.9247, 0.8932, 0.9667], ["Sc", 0.8901, 0.5784, 0.9249], ["Nb", 0.3214, 0.8333, 0.9313], ["N", 0.834, 0.7352, 0.9116], ["O", 0.6301, 0.6598, 0.9699], ["Sc", 0.9808, 0.8253, 0.9196], ["O", 0.0455, 0.6137, 0.6427], ["O", 0.2612, 0.4895, 0.5089], ["O", 0.223, 0.5234, 0.9531], ["O", 0.6396, 0.4627, 0.855], ["O", 0.4576, 0.4605, 0.9095], ["O", 0.8648, 0.7774, 0.5369], ["Sc", 0.129, 0.923, 0.5021], ["Sc", 0.7535, 0.102, 0.5737], ["O", 0.8576, 0.1713, 0.4672], ["Nb", 0.6915, 0.7889, 0.9134], ["O", 0.0154, 0.6691, 0.9512], ["O", 0.1381, 0.833, 0.6772], ["O", 0.2932, 0.3809, 0.7628], ["O", 0.233, 0.237, 0.6871], ["O", 0.2875, 0.7779, 0.8349], ["O", 0.2714, 0.7407, 0.5888], ["O", 0.0993, 0.186, 0.8362], ["O", 0.8658, 0.6754, 0.468], ["O", 0.1032, 0.5706, 0.4543], ["O", 0.1954, 0.9245, 0.6118], ["Sc", 0.192, 0.1402, 0.9228], ["Nb", 0.438, 0.0753, 0.925], ["O", 0.3524, 0.238, 0.8269], ["Nb", 0.6345, 0.3316, 0.544], ["O", 0.6329, 0.6856, 0.528], ["Sc", 0.5669, 0.0593, 0.5105], ["O", 0.0084, 0.9048, 0.8718], ["O", 0.9569, 0.0093, 0.4947], ["O", 0.7039, 0.4402, 0.514], ["O", 0.7737, 0.1088, 0.9331], ["Nb", 0.7359, 0.9245, 0.6386], ["O", 0.3395, 0.51, 0.5821], ["O", 0.2514, 0.6356, 0.6582], ["O", 0.7307, 0.0151, 0.5264], ["N", 0.1628, 0.225, 0.5943], ["O", 0.1443, 0.1433, 0.9779], ["O", 0.1407, 0.4371, 0.7143], ["O", 0.0844, 0.0793, 0.6556], ["O", 0.9899, 0.2913, 0.6551], ["Nb", 0.6794, 0.333, 0.8262], ["Sc", 0.1446, 0.752, 0.6272], ["O", 0.4172, 0.5821, 0.8433], ["O", 0.2747, 0.8935, 0.5316], ["O", 0.8708, 0.9502, 0.6654], ["O", 0.0338, 0.107, 0.906], ["O", 0.0981, 0.1245, 0.4408], ["O", 0.5213, 0.2959, 0.5101], ["O", 0.9999, 0.8418, 0.62], ["O", 0.4685, 0.5049, 0.4771], ["Nb", 0.2493, 0.131, 0.8254], ["O", 0.6868, 0.2108, 0.8536], ["Nb", 0.2438, 0.1593, 0.5554], ["O", 0.6958, 0.8985, 0.8783], ["O", 0.2278, 0.0621, 0.8723], ["O", 0.3415, 0.6363, 0.7352], ["Nb", 0.1549, 0.6319, 0.9219], ["O", 0.2837, 1.0, 0.9468], ["O", 0.5098, 0.1122, 0.9677], ["O", 0.1506, 0.0944, 0.519], ["N", 0.6706, 0.052, 0.6235], ["O", 0.5805, 0.1453, 0.5599], ["O", 0.7334, 0.8651, 0.48], ["N", 0.94, 0.5444, 0.511], ["O", 0.1028, 0.4566, 0.5578], ["O", 0.8113, 0.3421, 0.8029], ["O", 0.031, 0.5133, 0.9051], ["O", 0.2657, 0.8441, 0.466], ["Nb", 0.0275, 0.9488, 0.673], ["Sc", 0.5062, 0.0727, 0.603], ["Sc", 0.9625, 0.2732, 0.8088], ["Nb", 0.8101, 0.0107, 0.4746], ["O", 0.1211, 0.9779, 0.8102], ["Sc", 0.4657, 0.493, 0.6141], ["O", 0.5869, 0.6766, 0.8946], ["O", 0.1246, 0.6776, 0.873], ["O", 0.1587, 0.7995, 0.9357], ["Sc", 0.3111, 0.3876, 0.9237], ["Nb", 0.928, 0.8856, 0.5765], ["O", 0.049, 0.8496, 0.5426], ["O", 0.0654, 0.3978, 0.8264], ["Nb", 0.3083, 0.9018, 0.5824], ["Sc", 0.0556, 0.078, 0.7663], ["O", 0.673, 0.8851, 0.9537], ["O", 0.0244, 0.9832, 0.7217], ["Sc", 0.6946, 0.8384, 0.5342], ["O", 0.2034, 0.5811, 0.8045], ["O", 0.5411, 0.0941, 0.8901], ["N", 0.35, 0.0629, 0.5746], ["Sc", 0.2208, 0.393, 0.5843], ["N", 0.7687, 0.8643, 0.592], ["O", 0.3836, 0.8035, 0.6822], ["O", 0.945, 0.2578, 0.957], ["O", 0.2155, 0.1514, 0.7712], ["Nb", 0.2573, 0.7448, 0.7134], ["Nb", 0.9038, 0.1924, 0.9143], ["O", 0.3618, 0.3623, 0.977], ["Nb", 0.2498, 0.8893, 0.8021], ["O", 0.3115, 0.6902, 0.9084], ["Nb", 0.4064, 0.8564, 0.4914], ["Nb", 0.9787, 0.7106, 0.5071], ["N", 0.6617, 0.6034, 0.4535], ["O", 0.4223, 0.389, 0.6552]]}, "definitions": "The barrier for holes is the channel's valence edge less the insulator's, and that for electrons is the insulator's conduction edge less the channel's. By our own rule, the glass's valence edge passes over one filled level for every 20 anions, which in oxides usually puts it 0.2 to 0.7 eV under the highest, and with nitrogen can put it further. Its conduction edge passes over up to as many empty levels that are spread over fewer than ten atoms.", "run_times": ["r²SCAN and HSE06 on the channel's crystal in our DFT code (8 atoms): 52 s on 16 vCPUs (AMD EPYC).", "melt, quench and vibrations of the glass with PET-MAD, 6 runs (105 atoms): 1,361 to 3,015 s each on 4 vCPUs (AMD EPYC, Intel Xeon).", "r²SCAN relaxation of the glass in our DFT code, 6 runs (105 atoms): 196 to 977 s each on 16 vCPUs (AMD EPYC, Intel Xeon).", "levels of the glass in our DFT code, once with HSE06 and twice with dielectric-dependent PBE0, 6 runs (105 atoms): 303 to 821 s each on 16 vCPUs (AMD EPYC, Intel Xeon).", "melt and quench of the insulator on the channel with PET-MAD, 10 runs (249 atoms): 720 to 1,982 s each on 16 vCPUs (AMD EPYC, Intel Xeon).", "r²SCAN relaxation of the stack in our DFT code, 10 runs (249 atoms): 350 to 1,482 s each on 16 vCPUs (AMD EPYC, Intel Xeon)."]}